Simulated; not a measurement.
{"formula": "AuIn2", "space_group": "C2/m", "property": "electric field gradients and quadrupole couplings", "method": {"name": "r²SCAN", "program": "dft", "known_error": "These runs use's own PAW data, which differ from the ground state's."}, "notes": ["The gradients are for atoms at rest. Vzz is the tensor's principal value of largest size. A coupling is the size of eQVzz/h, for the isotope's tabulated quadrupole moment Q (Stone, IAEA, INDC(NDS)-0833, 2021). A site's number counts its element's sites in the structure's order.", "Spin–orbit coupling is left out, which can move the gradients at and beside Au and In. In our tests it moved some heavy elements' by next to nothing, and Bi's in Bi₂Se₃ by over half."], "caution": "Some of these results are doubtful; see the notes after them.", "values": {"sites": {"Au": {"Vzz_1e21_V_per_m2": -9.45, "asymmetry": 0.68, "Vzz_axis": "at 48° to its shortest bond (to In)", "isotope": "197Au", "quadrupole_coupling_size_MHz": 125, "highest_NQR_line_MHz": 67.1}, "In1": {"Vzz_1e21_V_per_m2": -6.37, "asymmetry": 0.5, "isotope": "115In", "quadrupole_coupling_size_MHz": 119, "highest_NQR_line_MHz": 19.4}, "In2": {"Vzz_1e21_V_per_m2": -8.36, "asymmetry": 0.99, "isotope": "115In", "quadrupole_coupling_size_MHz": 156, "highest_NQR_line_MHz": 23.8}}}, "structure": {"cell": {"a": 9.816, "b": 4.121, "c": 8.02, "beta": 121.69}, "sites": [["Au", "4i", 0.1518, 0, 0.1874], ["In", "4i", 0.163, 0, 0.5576], ["In", "4i", 0.4091, 0, 0.1188]], "relaxed_in": "r²SCAN", "starting_structure": "a calculated one from the Alexandria database"}, "ground_state": {"method": "r²SCAN", "program": "dft", "energy_above_hull_meV_per_atom": 87, "magnetic_order": "none"}, "notes_on_the_results": {"notes": ["By Löwdin's projections in the DFT code, Au's d orbitals hold 9.61 electrons, and dxy + dx²−y² − (dxz + dyz)/2 − dz² is 0.00, with z along the axis of Vzz. These counts move charge from anions to cations, so they compare only between sites with like neighbours, and to about 0.03 electron. A positive imbalance makes Vzz more positive, but uneven p orbitals, which aren't counted, often outweigh it.", "The gradient at Au is less sure than the known error says. Those of linear gold(I) were 11 to 38% too small, and those of square-planar gold(III) up to 1.9 mm/s off, most of all where the measured one is near zero.", "At In1 and In2, a coarser mesh of k-points may change the gradient by up to a quarter, or by 0.04 × 10²¹ V/m² where it is small.", "Where the asymmetry is near 1, Vzz's sign and axis say little.", "The remaining notes are on the crystal's structure and ground state.", "The crystal lies 87 meV per atom above another structure of this formula, a measured one (COD 9009001) in space group Fm-3m."]}, "run_times": {"this_property": ["r²SCAN single point with electric field gradients (6 atoms, 3,200 k-points): 21 s on 16 vCPUs (Intel Xeon).", "r²SCAN single point with electric field gradients on a coarser k-mesh as a check (6 atoms, 1,536 k-points): 49 s on 4 vCPUs (Intel Xeon).", "r²SCAN single point (6 atoms, 720 k-points): 84 s on 4 vCPUs (Intel Xeon).", "Together these used 14 vCPU-minutes."]}}